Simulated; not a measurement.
{"formula": "C7H4N2O2Se", "space_group": "P2_1", "property": "orbital make-up of the electronic states", "method": {"name": "r²SCAN+rVV10, with Löwdin's projections of the states", "program": "our DFT code", "known_error": "In our tests on 61 crystals, our DFT code and VASP agreed within 0.05 eV on a centre and 1 point on a share nine times in ten, but another choice of orbitals often changes a share by 10 to 60% of itself, and typically moves a centre by 0.1 eV, or by 0.3 for an early metal's d and 0.7 for a metal's p."}, "notes": ["Our DFT code projects the states on free atoms' orbitals, made orthogonal by Löwdin's method, and our own script averages over energy, so counts and shares are approximate.", "A shell's centre is the mean energy of the middle 80% of its filled states, over all its element's atoms, and its marks are the means around their 10% and 90% points. Its count includes its share of the bonds, so a formally empty shell has one too.", "What a shell has below the lowest energy that is counted, as in the 2s bands of N, O and F, is left out, so its count can be short.", "Energies are from the valence-band top, and states are counted down to −12 eV. A shell may have gaps between its marks, so its centre is a mean and needn't be a level. Weight in a distant band can pull a mark far out, and the centre too.", "The shares of the highest filled and the lowest empty state are means over any states that are degenerate with them. Those within 0.3 eV can differ, since a flatter band nearby can outweigh that state.", "The rest of the states lies in shells that aren't named, such as most elements' outer s, or in no orbital, as between the atoms.", "These states are calculated without spin–orbit coupling, which would split Se 4p."], "caution": "The crystal's structure or ground state is in some doubt; see the notes after the results.", "structure": {"cell": {"a": 3.828, "b": 6.843, "c": 14.364, "beta": 98.74}, "sites": [["C", "2a", -0.0223, -0.001, 0.2552], ["C", "2a", -0.0067, 1, 0.1589], ["C", "2a", 0.1066, 0.8429, 0.3119], ["C", "2a", 0.1418, 0.8432, 0.119], ["C", "2a", 0.2564, 0.6826, 0.2732], ["C", "2a", 0.2722, 0.6865, 0.1761], ["C", "2a", 0.324, 0.5548, 0.4594], ["H", "2a", 0.1126, 0.622, 0.8843], ["H", "2a", 0.1384, 0.6203, 0.7122], ["H", "2a", 0.0881, 0.8483, 0.3862], ["H", "2a", 0.1647, 0.8392, 0.0449], ["O", "2a", 0.4567, 0.5325, 0.0492], ["O", "2a", 0.4439, 0.8912, 0.8144], ["N", "2a", 0.2596, 0.6031, 0.5323], ["N", "2a", 0.4353, 0.5285, 0.1333], ["Se", "2a", 0.4404, 0.4612, 0.3462]], "relaxed_in": "r²SCAN+rVV10", "starting_structure": "a measured one from the Crystallography Open Database"}, "values": {"filled_shells": {"C 2p": {"electrons_per_atom": 2.7, "centre_eV": -4.6, "lower_mark_eV": -9.1, "upper_mark_eV": -1.4}, "H 1s": {"electrons_per_atom": 0.7, "centre_eV": -5.62, "lower_mark_eV": -9.7, "upper_mark_eV": -3.2}, "O 2p": {"electrons_per_atom": 4.3, "centre_eV": -3.97, "lower_mark_eV": -8.8, "upper_mark_eV": -1.7}, "N 2p": {"electrons_per_atom": 2.7, "centre_eV": -4.89, "lower_mark_eV": -8.5, "upper_mark_eV": -2.3}, "Se 4p": {"electrons_per_atom": 3.6, "centre_eV": -3.22, "lower_mark_eV": -7.7, "upper_mark_eV": -0.2}}, "shares_within_0.3_eV_of_the_valence_band_top_percent": {"Se 4p": 53, "C 2p": 35, "N 2p": 8, "O 2p": 3, "the rest": 1}, "shares_within_0.3_eV_of_the_conduction_band_bottom_percent": {"O 2p": 40, "C 2p": 27, "N 2p": 27, "Se 4p": 3, "the rest": 3}, "shares_of_the_highest_filled_state_percent": {"Se 4p": 54, "C 2p": 35, "N 2p": 7, "O 2p": 3, "the rest": 1}, "shares_of_the_lowest_empty_state_percent": {"O 2p": 39, "N 2p": 28, "C 2p": 26, "Se 4p": 4, "the rest": 3}}, "ground_state": {"method": "r²SCAN+rVV10", "program": "our DFT code", "energy_above_hull_meV_per_atom": 512, "magnetic_order": "none"}, "notes_on_the_results": {"notes": ["The remaining notes are on the crystal's structure and ground state.", "Its volume ends 7% smaller than in the measured structure from which it began. The calculation leaves out thermal and zero-point expansion.", "In our tests on crystals of molecules, so narrow a gap in r²SCAN+rVV10 was typically 25 to 40% narrower than HSE06's, which may itself be too narrow."]}, "run_times": {"this_property": ["Our DFT code, r²SCAN+rVV10 single point with density of states (32 atoms, 84 k-points, 480-point k-mesh for the density of states): 2.8 min on 16 vCPUs (Intel Xeon)."]}}